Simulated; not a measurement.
{"formula": "Sr2PdO3", "space_group": "Immm", "property": "vacancy", "of": {"defect": "Pd vacancy", "charge": 0}, "method": {"name": "r²SCAN supercell, relaxed in a fixed cell", "program": "our DFT code", "known_error": "In 25 pure metals the vacancy's energy was 0.3 eV from the measured one on average and up to 1.1 eV off, and five vacancies other than O's in compounds with a gap were 0.2 to 1.1 eV too low; no alloy or metallic compound was checked, and of magnetic compounds only two oxides, whose O vacancies were 0.3 and 0.9 eV too high."}, "notes": ["It is in a supercell of 90 atoms that repeats every 12.0 Å.", "In the compound the chemical potential of Pd is at most its element's, and wherever it is lower, the vacancy costs less by as much.", "Only the neutral defect was calculated, though in a crystal with a gap a charged one may cost less."], "caution": "Some of these results are doubtful; see the notes after them.", "values": {"formation_energy_with_its_atom_put_in_its_element_eV": 1.89, "the_same_with_no_atom_moved_eV": 3.15, "element_as": "fcc Pd (space group Fm-3m, ferromagnetic in r²SCAN, unlike the real metal; the moments lower that metal by about 10 meV per Pd atom)", "change_of_net_moment_muB": null}, "structure": {"cell": {"a": 3.533, "b": 4, "c": 12.797}, "sites": [["Sr", "4i", 0, 0, 0.353], ["Pd", "2a", 0, 0, 0], ["O", "2d", 0.5, 0, 0.5], ["O", "4i", 0, 0, 0.1602]], "relaxed_in": "r²SCAN", "starting_structure": "a measured one from the Crystallography Open Database"}, "ground_state": {"method": "r²SCAN", "program": "our DFT code", "energy_above_hull_meV_per_atom": 0, "magnetic_order": "none"}, "repeats": [{"of": "a vacancy", "report": ["Where the record gives no value, any figure that this repeat has for it isn't a value either.", "Vacancy of Pd, by VASP in r²SCAN, with the atoms where our DFT code left them: 1.87 eV, against fcc Pd (space group Fm-3m, ferromagnetic in r²SCAN, unlike the real metal; the moments lower that metal by about 10 meV per Pd atom). VASP was run without spin, since the first relaxation ended with no moment, so it doesn't check the moment.", "It ran on the relaxation's k-points, where it gave 2.13 eV, and takes the first calculation's correction for finer ones and for band filling. Its own bands weren't checked for crowding by electrons or holes.", "The repeat keeps the first calculation's atoms and supercell, so it doesn't show whether a lower form was missed, or test the supercell's size. In so small a cell, the energy can still lie 0.5 eV from a lone defect's."]}], "notes_on_the_results": {"notes": ["Relaxing moves the nearest atoms: 4 O by 0.06 to 0.24 Å outwards.", "It has no moment. A state with 1.9 μB lies 0.06 eV lower in this cell. It was set aside, since it lies higher once each has its estimated correction for band filling. That estimate is rough for such a vacancy, so its moment is unsure. The crystal's gap in r²SCAN is 0.58 eV, and the vacancy leaves 2.0 holes in the valence band or near it. Electrons or holes crowd the band of so small a cell, and an estimate of that, 0.30 eV, has been taken off the energy. Even so, the vacancy's energy can lie 0.5 eV from a lone one's.", "Many real oxides, nitrides and halides trap a hole on one or two anions beside a cation's vacancy, and a functional without exact exchange tends to spread it. So such a vacancy's empty levels may lie much deeper in the gap, and nothing here shows that it is a shallow acceptor.", "A learned potential (PET-OMat) gave DFT its first guess. It finds the crystal itself ready to distort, which may be its own error, so it didn't look for other minima, and one may be lower. A further starting structure for DFT had a new bond between two of the vacancy's anions. That gave no clearly lower form. Also relaxed: the same site from a starting structure with bonded anions, 1.72 eV higher (its largest move is O's 1.06 Å and its shortest new contact is O–O at 1.51 Å).", "The remaining notes are on the crystal's structure and ground state.", "In our tests on compounds of Rh, Ir, Pd, Pt or Au with oxygen or a halogen, so narrow a gap in r²SCAN was typically 45 to 65% narrower than HSE06's, which may itself be too wide."]}, "run_times": {"this_property": ["The learned potential PET-OMat, relaxations of a supercell with a vacancy (89 atoms, 1 defect position): 74 s on 16 vCPUs (AMD EPYC).", "Our DFT code, r²SCAN relaxation in a fixed cell, 4 runs (2×2×2 k-mesh): from 37 s (90 atoms, 5 steps) to 1.8 min (89 atoms, spin-polarised, 5 steps) on 16 vCPUs (AMD EPYC), summing to 4.6 min.", "Our DFT code, r²SCAN single point, 7 runs: from 32 s (89 atoms, 2×2×2 k-mesh) to 86 s (89 atoms, 2×2×2 k-mesh, spin-polarised) on 16 vCPUs (AMD EPYC), summing to 5.8 min.", "Our DFT code, r²SCAN single point (6 atoms, 120 k-points): 5 s on 4 vCPUs (AMD EPYC).", "Together these used 3.1 vCPU-hours.", "Its runs, timed or not, include those on the perfect crystal, but not any shared ones behind its element's energy."]}}